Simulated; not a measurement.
{"formula": "Sc5PSe5", "space_group": "C2/m", "property": "optical response and colour of a metal", "method": {"name": "r²SCAN", "program": "dft", "known_error": "In our tests on 21 metals, its reflectance near 633 nm missed the measured one by 4 percentage points in the median, but by 19 to 28 in copper, TiN and AuAl₂, and in an earlier test by 38 in VN."}, "notes": ["The spectrum is that of independent particles, without local fields or spin–orbit coupling. The free electrons' damping isn't calculated, but taken as 0.1 eV. The transitions between bands are smeared by 0.1 eV, and their lifetimes, which would smooth peaks and dips, are left out.", "A reflectance is a flat surface's at normal incidence, and the colour is that of its mirror reflection in daylight. They and ε are means over polarisations. The film is free-standing and has that mean ε, and the sunlight is AM1.5G. The sphere is far smaller than the wavelength, and a value for a range is a mean over photon energy.", "The lowest plasmon is taken as the first energy at which ε₁ rises through zero with an ε₂ under 2, or under 5 if that zero is sharp. The strongest peak of energy loss can lie far higher."], "values": {"unscreened_plasma_energy_of_free_electrons_eV": 3.44, "least_unscreened_plasma_energy_over_polarisations_eV": 2.88, "polarisation_of_plasmon_and_onset": "in the direction in which the crystal conducts best", "lowest_plasmon_eV": 1.33, "interband_onset_eV": null, "width_of_clear_window_above_plasmon_eV": 0.0, "reflectance_percent": {"450 nm": 30, "550 nm": 23, "633 nm": 19, "650 nm": 18}, "permittivity_at_633_nm": {"ε1": 5.4, "ε2": 2.5}, "interband_ε2": {"0.5 eV": 2.2, "0.75 eV": 7.8, "1 eV": 8.7, "1.25 eV": 3.8, "1.5 eV": 2.3, "2 eV": 2.3, "3 eV": 7.5, "5 eV": 8.0}, "colour_CIELAB": {"L*": 55, "a*": -2, "b*": -12, "C*": 12}, "sunlight_absorbed_by_an_opaque_piece_percent": 66, "daylight_through_a_10_nm_film_percent": 69, "width_of_hyperbolic_range_eV": 0.0, "absorption_of_a_small_sphere_in_water_um2_per_um3": {"400 to 700 nm": 6.9, "700 to 1350 nm": 16}, "mean_interband_ε2_from_800_to_2500_nm": 5.3}, "structure": {"cell": {"a": 12.124, "b": 5.411, "c": 7.622, "beta": 108.44}, "sites": [["Sc", "2a", 0, 0, 0], ["Sc", "4i", 0.341, 0, 0.6744], ["Sc", "4i", 0.3429, 0, 0.1675], ["P", "2b", 0, 0.5, 0], ["Se", "2d", 0, 0.5, 0.5], ["Se", "4i", 0.1687, 0, 0.8342], ["Se", "4i", 0.1703, 0, 0.3339]], "relaxed_in": "r²SCAN", "starting_structure": "a calculated one from the Alexandria database"}, "ground_state": {"method": "r²SCAN", "program": "dft", "energy_above_hull_meV_per_atom": 4, "magnetic_order": "none"}, "notes_on_the_results": {"notes": ["The free electrons' plasma energy is 3.44 eV (3.8 along b, 3.6 nearly perpendicular to the ab plane and 2.9 at 6° from a). The plasmon is given for light polarised in the direction in which the crystal conducts best. With the transitions between bands, the lowest plasmon lies at 1.33 eV, where that polarisation's ε₁ rises through zero and ε₂, with the free electrons' part, is 1.8.", "Up to 8 eV, the mean ε₂ of the transitions between bands has local peaks of 9.2 at 0.9 eV and 10 at 3.4 eV. For light polarised in the direction in which the crystal conducts best, the ε₂ of the transitions between bands is already over 1 at 0.3 eV, the lowest energy that is looked at, so no onset is given. It is over 1 at the plasmon, so no clear window, in which it would stay under 1, opens there.", "At 633 nm, depending on the polarisation, the reflectance runs from 18 to 20%, a contrast of 2 points.", "Between 0.5 and 5 eV, a small sphere of it in water absorbs with its most prominent peak at 1.16 eV, where its cross-section for each volume is 29 μm² per μm³ and ε is −2.9 + 2.2i for the polarisation that absorbs most. By 5 eV that cross-section has risen further, to 44. The sphere's plasmon needs ε₁ near −3.5 and a small ε₂.", "From 0.59 eV to 1.03 eV, ε₁ is negative for one polarisation and positive for another, and that is the widest of several such stretches. But to count as hyperbolic it has to be larger in size than ε₂ in both, and no such range is 0.05 eV wide. Within that stretch it comes nearest at 0.68 eV, where ε is −24 + 5.5i along b and 7.9 + 16i at 17° from a."]}, "run_times": {"this_property": ["r²SCAN single point with independent-particle optics (11 atoms, 240 k-points, 120-point k-mesh for the optics, 165 bands, k·p interpolation between the k-points): 45 s on 16 vCPUs (AMD EPYC)."]}}